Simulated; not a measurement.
{"material": "amorphous Sb₁₉Sn₁₁Te₆₄S₆", "family": "selector and phase-change alloys", "design": {"base": "Te", "second": "S", "second_percent": 6, "third": "Sb", "third_percent": 19, "fourth": "Sn", "fourth_percent": 11}, "nominal_atomic_percent": {"S": 6.0, "Sb": 19.0, "Sn": 11.0, "Te": 64.0}, "method": "One cell of this glass, which learned potentials quenched from the melt and DFT then relaxed. One cell's values scatter about the glass's. The melts were cooled under a load, which was chosen to bring six trial glasses near their measured densities. So fast a quench leaves more disorder than a real glass has, and the composition may really crystallise or unmix. VASP then calculated the cells in r²SCAN+rVV10 at one k-point, without spin. A cell counts as relaxed if no force is over 0.15 eV/Å. A learned potential proposes how the ions follow a strain or a field, and directions in which it slides are pinned. That can leave one cell's modulus a fifth too high. The moduli are Voigt's averages, an upper bound. Neighbours are counted within 0.4 Å of the sum of their covalent radii but not across four-membered rings, and their means are over the atoms. The mean bond length averages each kind of bond's median. The formation energy is from the elements' crystals and molecules, whose runs had their own cutoff and k-meshes, with no correction. The electrons' responses are plain r²SCAN's. The spectrum is of independent electrons on a finer mesh, with the empty bands raised by HSE06's shift. Tauc's line is fitted where α is 100,000 to 400,000 per cm. The index is at 1550 nm, from that spectrum alone. The index leaves out the defects' absorption, below the Tauc gap or under 0.25 eV in r²SCAN. A nearly gapless cell's index can be a fifth from the others'.", "check_against_measurements": {"summary": "Against measurements on chalcogenide films and glasses, this method's mean error, and its root-mean-square error in a change, were: density 3% low and 4% (32 cases, and 1 with no value); Young's modulus 14% low and 20% (32 cases); index 7% high and 11% (18 cases); dielectric constant κ 4% high and 24% (8 cases, and 2 with no value); Tauc gap 22% low and 29% (27 cases). Over amorphous materials of all sorts, they were 1% high and 2% for 50 bond lengths, and 1% high and 13% for 53 coordination numbers. Between like materials the Tauc gap did no better than predicting no change. There were too few cases to judge dielectric constant κ. No formation energy or thermal conductivity was compared.", "properties": {"density": {"bar": "met", "least_change_taken_as_resolved": "10%"}, "Young's modulus": {"bar": "missed, with an error in a change of 20%, against a bar of 13% and 44% for predicting no change", "least_change_taken_as_resolved": "22%"}, "refractive index": {"bar": "missed, with an error in a change of 11%, against a bar of 3.5% and 22% for predicting no change", "least_change_taken_as_resolved": "13%"}, "mean bond length": {"bar": "missed, with an error in a change of 2.7% among films, against a bar of 2% and 22% for predicting no change", "least_change_taken_as_resolved": "4%"}, "mean coordination number": {"bar": "missed, with an error in a change of 13% (15% among films), against a bar of 10% and 69% for predicting no change", "least_change_taken_as_resolved": "17%"}}, "failed": {"Tauc gap, between like materials": "an error in a change of 29%, against a bar of 9% and 24% for predicting no change"}}, "atoms_in_the_cell": {"S": 6, "Sb": 18, "Sn": 11, "Te": 62}, "density_g_per_cm3": 5.779, "youngs_modulus_gpa": 20.175, "mean_coordination": 2.742, "mean_bond_length_angstrom": 2.888, "formation_energy_ev_per_atom": -0.023, "refractive_index": 4.647, "bulk_modulus_gpa": 19.154, "shear_modulus_gpa": 7.616, "hse06_gap_between_levels_at_gamma_ev": 0.284, "failures": ["It gave no response to a field. Its gap in r²SCAN is under 0.25 eV, which is too narrow for a finite field."], "structure_from_the_learned_potential": {"cubic_cell_side_angstrom": 14.839, "positions_angstrom": {"S": [[14.548, 7.219, 13.929], [1.945, 13.045, 4.357], [4.605, 3.158, 12.611], [2.033, 2.387, 0.13], [8.195, 10.837, 0.844], [12.491, 7.677, 5.749]], "Sb": [[7.801, 3.705, 3.185], [2.292, 1.77, 12.496], [14.524, 12.338, 3.58], [9.589, 13.458, 1.384], [14.445, 9.959, 9.287], [11.405, 13.925, 8.444], [2.126, 8.087, 0.753], [11.088, 9.708, 5.815], [1.233, 0.107, 5.753], [3.6, 11.123, 11.853], [7.566, 0.121, 4.429], [11.139, 6.436, 3.712], [3.056, 12.059, 8.207], [1.462, 4.357, 8.947], [2.735, 0.377, 1.43], [8.079, 6.959, 0.853], [7.987, 7.14, 6.545], [7.555, 0.451, 7.383]], "Sn": [[4.676, 4.603, 0.2], [5.347, 3.258, 10.042], [14.669, 3.929, 1.481], [0.485, 6.49, 4.662], [6.107, 1.227, 13.46], [13.846, 1.176, 2.501], [9.859, 10.654, 13.897], [9.268, 1.862, 10.735], [11.78, 6.169, 8.034], [12.888, 7.995, 11.997], [6.327, 11.563, 14.02]], "Te": [[8.593, 2.876, 13.612], [10.234, 1.821, 4.12], [3.901, 14.159, 13.689], [13.009, 8.883, 1.532], [14.287, 7.055, 9.338], [9.526, 12.792, 4.93], [5.678, 8.492, 13.554], [12.892, 5.589, 14.669], [2.788, 6.219, 12.333], [5.537, 2.515, 4.711], [9.818, 8.333, 8.452], [6.129, 6.04, 2.772], [0.802, 4.305, 12.072], [9.988, 4.915, 1.417], [10.678, 5.514, 11.13], [13.176, 4.418, 4.085], [8.127, 4.563, 9.895], [11.717, 12.606, 14.566], [2.285, 4.346, 6.171], [1.544, 10.83, 13.858], [8.754, 8.764, 4.402], [14.09, 0.912, 9.386], [4.086, 6.029, 9.85], [2.572, 8.284, 6.341], [2.886, 1.886, 9.276], [11.688, 10.464, 9.933], [0.699, 9.3, 2.875], [0.143, 13.85, 0.946], [10.854, 1.251, 1.495], [14.053, 10.719, 12.166], [2.433, 13.391, 10.641], [8.941, 12.533, 7.608], [9.46, 4.905, 5.514], [8.232, 14.095, 13.839], [4.405, 6.157, 6.47], [4.148, 14.645, 6.846], [1.722, 2.075, 3.688], [10.551, 13.98, 11.083], [0.085, 12.728, 7.862], [14.154, 2.996, 7.426], [6.66, 3.36, 7.162], [5.728, 2.091, 1.399], [6.599, 0.512, 10.556], [4.7, 10.083, 5.87], [13.18, 14.534, 4.909], [2.641, 9.448, 9.802], [10.156, 1.586, 7.718], [5.347, 13.157, 4.841], [8.471, 11.053, 11.456], [2.142, 5.61, 2.34], [7.396, 8.48, 11.308], [12.224, 3.196, 10.743], [4.199, 11.671, 1.235], [12.757, 2.001, 13.305], [4.529, 9.045, 2.086], [14.416, 10.551, 6.195], [11.604, 10.698, 3.076], [6.046, 9.49, 8.281], [7.211, 5.369, 13.462], [14.473, 0.048, 12.348], [5.825, 12.026, 9.382], [10.759, 8.109, 14.224]]}}, "structure_relaxed_by_dft": {"cubic_cell_side_angstrom": 14.939, "positions_angstrom": {"S": [[14.914, 7.228, 14.541], [1.759, 13.205, 4.554], [4.497, 3.034, 12.763], [1.973, 2.491, 0.29], [8.528, 10.477, 0.912], [12.461, 7.821, 5.686]], "Sb": [[7.917, 3.745, 3.057], [2.249, 1.805, 12.727], [14.47, 12.418, 3.74], [9.754, 12.576, 1.49], [14.838, 10.0, 9.684], [11.682, 14.226, 8.507], [2.157, 8.07, 0.871], [10.8, 9.662, 5.9], [1.026, 0.187, 5.907], [3.733, 11.35, 11.947], [7.654, 0.122, 4.508], [11.324, 6.39, 3.478], [3.051, 12.268, 8.188], [1.38, 4.511, 8.995], [2.637, 0.496, 1.645], [8.109, 6.945, 0.554], [7.877, 6.867, 6.211], [7.65, 0.318, 7.454]], "Sn": [[4.596, 4.544, 0.296], [5.341, 3.073, 10.165], [0.018, 3.794, 2.054], [0.49, 6.817, 4.774], [6.158, 1.123, 13.587], [13.57, 1.113, 2.222], [10.509, 10.522, 13.039], [9.433, 1.926, 10.656], [11.847, 6.222, 7.704], [13.011, 7.62, 11.941], [6.738, 11.379, 14.426]], "Te": [[8.574, 2.881, 13.578], [10.2, 1.782, 3.822], [3.875, 14.323, 13.91], [13.197, 9.112, 1.381], [14.387, 7.145, 9.131], [9.349, 12.755, 4.944], [5.657, 8.51, 14.011], [13.335, 5.539, 0.303], [2.786, 6.254, 12.445], [5.614, 2.864, 4.872], [9.491, 8.141, 8.199], [6.179, 6.146, 2.555], [0.754, 4.408, 12.231], [10.083, 4.862, 1.267], [10.683, 5.372, 11.813], [13.248, 4.425, 4.362], [8.866, 4.834, 9.82], [11.78, 12.599, 14.449], [2.484, 4.824, 6.314], [1.743, 10.918, 13.986], [8.725, 8.643, 4.2], [14.252, 1.06, 9.676], [4.275, 5.973, 10.142], [2.107, 8.862, 6.434], [2.777, 1.973, 9.44], [11.595, 9.822, 10.483], [0.825, 9.545, 2.891], [0.206, 13.994, 1.021], [10.848, 0.799, 1.313], [14.346, 10.528, 12.449], [2.568, 13.58, 10.671], [9.426, 12.531, 7.71], [9.755, 4.885, 5.409], [8.056, 13.939, 14.295], [4.15, 6.99, 6.855], [3.978, 14.891, 6.936], [1.841, 2.256, 3.946], [10.639, 14.106, 11.064], [0.001, 12.827, 8.045], [14.165, 3.226, 7.578], [6.852, 3.211, 7.341], [5.827, 2.128, 1.468], [6.748, 0.479, 10.711], [4.249, 10.891, 5.405], [13.138, 14.799, 4.792], [2.742, 9.572, 9.951], [10.196, 1.6, 7.656], [5.065, 13.655, 4.62], [7.995, 11.082, 11.717], [2.273, 5.72, 2.572], [7.228, 8.504, 11.421], [12.478, 3.18, 10.727], [4.396, 11.838, 1.112], [12.882, 1.987, 13.319], [4.897, 9.196, 1.933], [14.169, 10.829, 6.259], [11.674, 10.719, 3.081], [6.312, 10.178, 7.08], [7.07, 5.201, 13.423], [14.428, 14.87, 12.39], [5.862, 12.054, 9.12], [11.038, 8.13, 14.393]]}}, "run_times": ["melt and quench on a learned NEP in LAMMPS, and an anneal on PET-MAD-S 1.6, 6 runs (97 to 103 atoms): 889 to 1,090 s each on 4 vCPUs (AMD EPYC, Intel Xeon).", "r²SCAN+rVV10 relaxation in VASP, 6 runs (97 to 103 atoms): 939 to 6,195 s each on 16 vCPUs (AMD EPYC).", "a step, with no result, 4 runs: 102 to 154 s each on 16 vCPUs (AMD EPYC, Intel Xeon).", "r²SCAN+rVV10 elastic constants in VASP, 6 runs (97 to 103 atoms): 1,622 to 3,150 s each on 16 vCPUs (AMD EPYC).", "HSE06 levels in VASP, 4 runs (97 to 103 atoms): 247 to 557 s each on 16 vCPUs (AMD EPYC).", "r²SCAN optical spectrum in VASP, 4 runs (97 to 103 atoms): 917 to 1,444 s each on 16 vCPUs (AMD EPYC)."]}